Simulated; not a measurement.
{"material": "amorphous Ga₁₉Si₁₁Te₅₁Se₁₉", "nominal_atomic_percent": {"Ga": 19.0, "Se": 19.0, "Si": 11.0, "Te": 51.0}, "how_its_cells_were_made": "A learned potential (a NEP) cooled 6 melts of about 100 atoms (starting temperature 1200 K) at 0.7 K/ps, under 0.3 GPa, and another, PET-MAD, annealed them. VASP, in r²SCAN+rVV10 without spin, then relaxed each glass's atoms and volume at 0 K. The melts were cooled under a load, which was chosen to bring six trial glasses near their measured densities. So fast a quench leaves more disorder than a real glass has, and the composition may really crystallise or unmix.", "cells": 6, "density": {"method": "The volume that VASP's r²SCAN+rVV10 gave after the learned potential's quench.", "known_error": "It was about 4% under the measured density in 32 chalcogenide glasses and films.", "g_per_cm3": 4.8}, "thermal_conductivity": {"method": "Calculated by the harmonic theory of Allen and Feldman, in r²SCAN+rVV10 without spin, by our plane-wave PAW DFT code. That relaxed each cell's atoms again at its volume, to 0.003 eV/Å, and found its force constants by perturbation theory, at 420 eV and Γ. They were interpolated to 4×4×4 wavevectors, with the long-ranged forces of the Born charges. Those forces are left out in cells 1, 3, 4 and 6, where the filled and empty levels at that k-point, which may be a defect's, lie within 0.5 eV, and the levels there are smeared by 0.05 eV. A mode's diffusivity sums its couplings to the others by the heat flux, and we gave that sum's delta function a Gaussian's standard deviation of 0.34 to 0.37 meV, which is four spacings of the lower half of the modes. The modes have Bose–Einstein statistics, and the structure is frozen at every temperature. Anharmonicity, the long free paths of sound waves, any electrons' heat and a film's interfaces are left out.", "known_error": "It usually reads low, and it failed its check on changes. For about 35 chalcogenide glasses and films at room temperature, it gave a median of about 0.75 of the measured value, and 0.6 to 1.15 for eight in ten. Most bulk selenides read about 0.7, as did Ge₂Sb₂Te₅, the best-measured film, while one laboratory's films and two Te-rich glasses mostly read high. It followed the changes among bulk Ge–Ga–Se glasses, but among like tellurides it did worse than assuming none. Other temperatures are unchecked, and many such glasses soften or crystallise below 600 K.", "numerical_tests": "In tests on about ten chalcogenide cells, another k-point moved the value at 300 K by up to 4%, and the recommended 500 eV by about 1% at most. Leaving out the Born charges' forces lowered it by 2 to 6%. VASP's force constants, with our own sum, gave 7% more in one cell. Twice the atoms moved GeSe₂'s by −1 ± 3%.", "at_300_k_w_per_m_k": 0.12, "its_standard_error_over_the_cells": 0.003, "by_cell_at_300_k_w_per_m_k": {"1": 0.118, "2": 0.119, "3": 0.126, "4": 0.106, "5": 0.123, "6": 0.127}, "thermal_diffusivity_at_300_k_mm2_per_s": 0.102, "by_temperature_w_per_m_k": {"100 K": 0.112, "150 K": 0.117, "200 K": 0.118, "250 K": 0.119, "300 K": 0.12, "400 K": 0.12, "500 K": 0.121, "600 K": 0.121}}, "minimum_thermal_conductivity": {"method": "Cahill and Pohl's formula, for comparison, with the speeds of sound from Voigt's averages of VASP's r²SCAN+rVV10 elastic constants. For those a learned potential proposed how the ions follow a strain.", "known_error": "It reads high. For about 35 chalcogenides, the value at 300 K was a median 1.3 times the measured one, and 1.1 to 2.1 for eight in ten. Such cells' Young's moduli average about 14% under the measured ones, so the speeds are probably a little low.", "longitudinal_and_transverse_speeds_km_per_s": [2.31, 1.3], "at_300_k_w_per_m_k": 0.26, "at_high_temperature_w_per_m_k": 0.26}, "thermodynamics": {"method": "Our harmonic sums over the same r²SCAN+rVV10 modes of our DFT code, at constant volume.", "known_error": "They weren't checked against measurements. They leave out anharmonicity, expansion, the glass transition and the configurational entropy.", "heat_capacity_j_per_g_k": {"100 K": 0.185, "150 K": 0.215, "200 K": 0.231, "250 K": 0.239, "300 K": 0.245, "400 K": 0.251, "500 K": 0.253, "600 K": 0.255}, "vibrational_entropy_at_300_k_j_per_k_and_mole_of_atoms": 42.8, "zero_point_energy_mev_per_atom": 26.3}, "vibrations": {"method": "Our sums over the same harmonic r²SCAN+rVV10 modes and Allen–Feldman diffusivities of our DFT code, with the cells pooled. A participation ratio is 1 where all atoms share a mode's energy equally.", "known_error": "They weren't checked against measurements. In four cells of various glasses, VASP's wavenumbers agreed within about 5 cm⁻¹ (root mean square). So small a cell describes the lowest band poorly, and overstates a localised mode's participation ratio.", "columns": ["per cent of the modes", "their mean diffusivity in mm²/s", "per cent of the conductivity at 300 K", "their mean participation ratio at Γ", "per cent of the infrared intensity at Γ, by the Born charges of cells 2 and 5"], "by_wavenumber_per_cm": {"0 to 50": [18.0, 0.275, 51.1, 0.37, 2.4], "50 to 100": [29.7, 0.13, 39.6, 0.41, 7.6], "100 to 150": [14.6, 0.036, 5.3, 0.19, 6.1], "150 to 200": [14.4, 0.015, 2.2, 0.1, 14.8], "200 to 250": [10.0, 0.011, 1.1, 0.07, 20.6], "250 to 300": [2.9, 0.006, 0.2, 0.04, 7.9], "300 to 350": [2.6, 0.006, 0.1, 0.03, 12.1], "350 to 400": [4.3, 0.009, 0.3, 0.03, 18.0], "400 to 450": [2.8, 0.004, 0.1, 0.03, 8.1], "450 to 500": [0.8, 0.001, 0.0, 0.02, 2.5]}}, "run_times": ["r²SCAN+rVV10 relaxation, perturbation theory and Allen–Feldman sums in our DFT code, 4 runs (98 to 102 atoms): 3,266 to 4,023 s each on 16 vCPUs (AMD EPYC).", "r²SCAN+rVV10 relaxation, perturbation theory with a field and Allen–Feldman sums in our DFT code, 2 runs (98 to 102 atoms): 3,620 to 3,968 s each on 16 vCPUs (AMD EPYC)."]}